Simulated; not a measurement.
{"title": "A matched pair for the selective deposition of B-doped Si or SiGe: B₂H₆, with no inhibitor, on bare Si and on SiO₂", "precursor": "B₂H₆ [diborane]", "series": ["Selective deposition: B₂H₆ [diborane], with no inhibitor, on two surfaces. The first is each member in turn, and the second is amorphous SiO₂ with 4.1 OH per nm²", "Selective deposition: each precursor, with no inhibitor, on two surfaces. The first is bare Si(100), with buckled dimers (p(2×2)), and the second is amorphous SiO₂ with 4.1 OH per nm²", "Selective deposition: B₂H₆ [diborane], with no inhibitor, on two surfaces. The first is bare Si(100), with buckled dimers (p(2×2)), and the second is each member in turn"], "method": "Plane-wave PAW DFT, on periodic slabs. Learned potentials quenched any glass and proposed the poses and paths, and r²SCAN+rVV10 refined the lowest, so it gives the structures, bond lengths and charges. The other functionals' energies are single points on those structures, with hybrids only where the slab has a gap. A lower pose or path may exist, and only a few sorts of first reaction were searched.", "known_errors": "Such calculations failed our test of whether they predict a measured selectivity. A kinetic rule, which we fixed beforehand, turned their energies into a call of growth on one surface, on the other, or with no selectivity. It was right for 22 of 50 published cases (44%), where always saying “no selectivity” is right for 25. Of the 25 selective cases it got 6 and had 3 backwards, and it called 9 of the other 25 selective. Where all the functionals agreed it was right for 19 of 38. On 24 further cases it got 11, as does that same guess. This tests the slabs, the energies and that rule together, and says nothing of any one energy's accuracy. The simpler comparisons of rates that are given here weren't tested themselves, and neither they nor the methods' agreement should be read as a forecast of whether or where a film grows. Each surface is one small, ideal patch, which is taken to stay as it is. A rate is that of the most reactive site that was found, however scarce, so a face with few such sites can seem as reactive as one with many. Steps, grain boundaries, dirt, later reactions, the precursor's decomposition in the gas and the growth of nuclei are left out, so a ratio of first steps' rates isn't a film's selectivity. This method's transition states missed our check against measurements: r²SCAN+rVV10 put 18 of 19, mostly of small molecules on silicon and metals, lower against the gas than experiments do, and was off by 0.38 eV on average (76% of their mean size, or 3.7 decades in a rate at 250 °C), and rev-vdW-DF2 by 0.30 eV (59%). A second check judged r²SCAN+rVV10's mean errors by pass marks that we fixed beforehand. Its measurements are mostly of small molecules, and its desorptions mostly of weakly bound ones, near 200 K. The 55 free-energy barriers to desorption from metals were 22% off, mostly too high, which passes, but is no better than guessing one value for all (rev-vdW-DF2 was 30% off, mostly too low, and misses). Without Au and Ag r²SCAN+rVV10's error is 32%, which would miss. The 31 on bare oxides and graphite were 18% off, which passes (rev-vdW-DF2 was 29% off, and misses). The 20 prefactors of desorption were 1.5 decades off, mostly too high, which only just passes, but is no better than guessing one value for all. The 16 free-energy barriers to a first reaction on metals were 26% off, mostly too low, which misses (rev-vdW-DF2 was 26% off, mostly too low, and misses). The 14 free-energy barriers to a layer's decomposition on metals were 51% off, mostly too high, which misses, and is no better than guessing one value for all (rev-vdW-DF2 was 50% off, and misses). The worst was four times too high, in a perfect layer that left its fragments no free site, and 3 more layers gave no value. The 10 chances that a precursor reacts at a collision were 4.2 decades off, too high in 8, which misses, and is no better than guessing one value for all (rev-vdW-DF2 was 4.0 decades off, too high in 8, and misses). About half of those references are our estimates from the dose that saturates a face, whereas the calculation is for its best site. The 12 chances that H₂ or CH₄ reacts at a collision with a metal were 1.6 decades off, too high in 12, which passes (rev-vdW-DF2 was 1.0 decades off, too high in 10, and passes). The 43 full layers' densities were 27% off, which misses. On metals the outcome was right for 42 of 43 molecules that react on heating, and 18 of 27 that leave whole, which misses. Another 5 of its slowest cases hadn't ended. No rate was checked for a precursor of Mo, Ru or Hf, on a native oxide, or for any precursor on a layer. The SiO₂ slab isn't in its lowest form. The values here count from the slab as it was prepared, unless they say otherwise.", "definitions": "Energies are electronic ones, in eV, with no zero-point term. A binding energy, a top and a reaction energy count from the surface and the molecule apart, and are negative where they lie lower. A reaction's top is its highest saddle, or what stands in for one, and its products may lie higher still. Its barrier is that top above the whole molecule's bound state, as it's given. No barrier was searched between that state and the gas or a path's start, so the desorption barrier is taken as the binding's size. A reaction's values are those of the site where its path was followed, and its product may lie lower at another. A table of the fastest reaction's rates takes each method's own fastest at each temperature. A star marks what is bound to the surface, and ·H a molecule or ligand that has taken up a hydrogen.", "rates": {"about": "Rates are by transition-state theory, from each named method's energies on r²SCAN+rVV10's structures, with a value for each temperature. The spread is the range of the methods' logarithms. rev-vdW-DF2 and optB88-vdW are close kin, so their agreement shows little. Gases are ideal, with their translation, rigid rotation, symmetry number and spin. Calculated vibrations are r²SCAN+rVV10's harmonic ones, of the whole molecule and of the surface's light atoms that it engages. A small imaginary one counts as real, and any under 50 cm⁻¹ is raised to that. Every site is taken to cover 0.2 nm², to match the calculated one, to ignore its neighbours and to trap each molecule that strikes it while it's empty. Desorption follows from that by detailed balance. “At once” marks a constant over kT/h, about 10¹³ s⁻¹, where this theory fails and no spread is given. A reaction's rate is how fast an unreacted site is converted for good, if that were its only reaction. A product can fall back until its by-product leaves, or until a further step uses it up, which is assumed to take a second. Only the time that a site spends unreacted is counted, so a rate can exceed that step's. The rate includes the wait for a molecule, so it can't exceed the collisions, and methods that all reach that limit may still differ on the barrier. Tunnelling, other conformers and a weakly bound molecule's free gliding are left out, so the spread isn't the whole error. These are single steps on an ideal face, and not rates of growth.", "celsius": [400, 500, 600], "pressures_Pa": {"precursor": 10}}, "surfaces": {"bare Si": {"is": "bare Si(100), with buckled dimers (p(2×2))", "note": "The p(2×2) buckling stands in for the real face's closely related c(4×2).", "slab's_band_edges_from_the_vacuum_eV": {"r²SCAN+rVV10": {"highest_filled": -5.35, "lowest_empty": -4.9}, "HSE06-D3(BJ)": {"highest_filled": -5.51, "lowest_empty": -4.7}}}, "SiO₂": {"is": "amorphous SiO₂ with 4.1 OH per nm²", "note": "This is one patch of 1.5 nm² of one glass, whose sites differ from each other and from other patches'. It has strained small rings, and hollows about 5 Å deep.", "slab's_band_edges_from_the_vacuum_eV": {"r²SCAN+rVV10": {"highest_filled": -8.15, "lowest_empty": -1.93}, "HSE06-D3(BJ)": {"highest_filled": -9.09, "lowest_empty": -1.75}}}}, "precursor_on_the_clean_surfaces": {"bare Si": {"cell": "1.18 nm², 72 atoms before the gas, 2×2 k-points and 510 eV", "doubts": ["Scissions were searched for within a row of dimers. One across the trough between two rows is given only if a pose fell that way, and its top might be lower, as one molecule's was by 0.25 eV."], "whole_molecule": {"held_by": "one of its H, which bridges to the face's Si", "shortest_distances_Å": {"its H to the face's Si": 1.87}, "its_most_stretched_bond": "B–H, by 4%", "binding_energy_eV": {"r²SCAN+rVV10": -0.42, "rev-vdW-DF2": -0.39, "optB88-vdW": -0.44, "HSE06-D3(BJ)": -0.5, "spread": "0.11 eV (26%)"}, "vibrations": "calculated", "desorption": {"log10_prefactor_per_second_at_500_C": 15.0, "log10_rate_constant_per_second": {"r²SCAN+rVV10": [12.8, 13.1, "at once"], "rev-vdW-DF2": [13.0, "at once", "at once"], "optB88-vdW": [12.7, 13.0, 13.2], "HSE06-D3(BJ)": [12.3, 12.6, 12.9], "spread": [0.7, null, null]}}}, "fastest_reaction_by_r²SCAN+rVV10_at_500_C": {"equation": "B₂H₆ → B₂H₅* + H*", "doubts": ["Some of these results are doubtful; see the notes after them."], "sort": "scission of its B–H bond", "lengths_at_its_top_Å": {"B–H, parting": 1.3, "B–Si, forming": 2.82}, "barrier_eV": {"r²SCAN+rVV10": 0.04, "rev-vdW-DF2": 0.05, "optB88-vdW": 0.07, "HSE06-D3(BJ)": 0.04, "spread": "0.03 eV"}, "top_eV": {"r²SCAN+rVV10": -0.38, "rev-vdW-DF2": -0.34, "optB88-vdW": -0.37, "HSE06-D3(BJ)": -0.46, "spread": "0.12 eV (32%)"}, "reaction_energy_eV": {"r²SCAN+rVV10": -1.95, "rev-vdW-DF2": -1.55, "optB88-vdW": -1.66, "HSE06-D3(BJ)": -1.91, "spread": "0.40 eV (21%)"}, "vibrations": "calculated", "log10_prefactor_per_second_at_500_C": 11.7, "notes_on_the_results": {"doubts": ["By r²SCAN+rVV10 at 500 °C its product mostly falls back, so its rate rests on the assumed further step, and would be higher if that is quicker.", "Its reaction energy is that of a lower form of the product, to which no way was calculated."]}}}, "SiO₂": {"cell": "1.45 nm², 101 atoms before the gas, 1×1 k-points and 540 eV", "whole_molecule": {"held_by": "no bond or hydrogen bond, going by distances", "shortest_distances_Å": {"its B to the face's H": 2.43}, "bader_charge_of_the_bound_molecule_e": 0.02, "binding_energy_eV": {"r²SCAN+rVV10": -0.38, "rev-vdW-DF2": -0.39, "optB88-vdW": -0.52, "HSE06-D3(BJ)": -0.44, "ωB97M-V": -0.41, "spread": "0.14 eV (37%)"}, "vibrations": "calculated", "desorption": {"log10_prefactor_per_second_at_500_C": 14.1, "log10_rate_constant_per_second": {"r²SCAN+rVV10": [12.5, 12.7, 12.8], "rev-vdW-DF2": [12.4, 12.7, 12.8], "optB88-vdW": [11.5, 11.8, 12.1], "HSE06-D3(BJ)": [12.0, 12.3, 12.5], "ωB97M-V": [12.2, 12.5, 12.7], "spread": [1.0, 0.9, 0.7]}}}, "fastest_reaction_by_r²SCAN+rVV10_at_500_C": {"equation": "O–H* + B₂H₆ → O–BH₂* + BH₃* + H₂, with further changes of bonds", "sort": "exchange of its H with the face's O–H", "lengths_at_its_top_Å": {"O–H, parting": 0.97, "B–H, parting": 1.71, "H–H, forming": 2.11, "B–O, forming": 1.73}, "barrier_eV": {"r²SCAN+rVV10": 0.89, "rev-vdW-DF2": 0.92, "optB88-vdW": 0.97, "HSE06-D3(BJ)": 0.95, "ωB97M-V": 0.98, "spread": "0.09 eV (10%)"}, "top_eV": {"r²SCAN+rVV10": 0.51, "rev-vdW-DF2": 0.53, "optB88-vdW": 0.46, "HSE06-D3(BJ)": 0.51, "ωB97M-V": 0.56, "spread": "0.10 eV (20%)"}, "reaction_energy_with_the_by_product_in_the_gas_eV": {"r²SCAN+rVV10": 0.11, "rev-vdW-DF2": 0.05, "optB88-vdW": -0.16, "HSE06-D3(BJ)": 0.19, "ωB97M-V": -0.04, "spread": "0.35 eV (318%)"}, "the_same_with_the_product_settled_to_a_lower_form_which_the_rates_do_not_use_eV": {"r²SCAN+rVV10": -0.09, "rev-vdW-DF2": -0.18, "optB88-vdW": -0.37, "HSE06-D3(BJ)": -0.01, "ωB97M-V": -0.22, "spread": "0.36 eV"}, "desorption_barrier_of_the_by_product_eV": {"r²SCAN+rVV10": 0.18, "rev-vdW-DF2": 0.17, "optB88-vdW": 0.13, "HSE06-D3(BJ)": 0.24, "ωB97M-V": 0.07, "spread": "0.17 eV (94%)"}, "vibrations": "calculated", "log10_prefactor_per_second_at_500_C": 11.1, "notes_on_the_results": {"doubts": ["Bonds other than its own changed too, and the energies include that."]}}}}, "comparison": {"about": "These are calculated steps on ideal slabs, and no forecast of whether or where a film grows, even where the methods agree. A rule that we built on such steps called 22 of 50 published cases of selective deposition rightly (44%), where always saying “no selectivity” gets 25. What follows comes from the same states as the rates above. The precursor's uptake is how often an empty site gains it for at least a second. Where the bound molecule stays that long, every collision is assumed to count, less any that a calculated saddle before that state turns back. Otherwise it's the collisions times the chance of its likeliest reaction that leaves its central atom there. It has a range where a product can fall back or carry that atom off, or where the whole molecule, if it ignored its neighbours, would fill most sites but leaves within a second, as the further step that uses that state up takes a second or no time. Where r²SCAN+rVV10 has a by-product leave within that second, its calculated exit is the further step, and gives no range.", "log10_of_the_precursor's_uptake_on_bare Si_over_that_on_SiO₂": {"r²SCAN+rVV10": [6.0, "3.7 to 5.8", "1.8 to 5.1"], "rev-vdW-DF2": ["3.3 to 6.6", "1.2 to 5.7", "-0.3 to 5.0"], "optB88-vdW": ["3.5 to 6.2", "1.5 to 5.3", "-0.1 to 4.7"], "HSE06-D3(BJ)": ["5.8 to 7.2", "3.4 to 6.2", "1.6 to 5.5"], "spread": [2.5, 2.1]}, "at_500_C": "By r²SCAN+rVV10, on bare Si the precursor is taken up by reacting (B₂H₆ → B₂H₅* + H*), at about 10^1 s⁻¹, or at about 10^3 s⁻¹ if that product, which can fall back, is used up at once. On bare Si that reaction may have an easier way than the one that is given, so the rate may be too low. On SiO₂ the precursor is taken up by reacting (O–H* + B₂H₆ → O–BH₂* + BH₃* + H₂, with further changes of bonds), at about 10^-3 s⁻¹. Its calculated uptake is at least tenfold faster on bare Si by all 4 methods."}, "run_times": {"about": "Measured hours of all the calculations that this pair draws on, most of which other records share. A card is a GPU.", "programs": ["dft", "dft", "PET-MAD-S 1.6.0", "simple-dftd3 1.7"], "r²SCAN+rVV10": {"core_hours": 105.28}, "rev-vdW-DF2": {"core_hours": 7.0}, "optB88-vdW": {"core_hours": 9.4}, "HSE06-D3(BJ)": {"core_hours": 22.63}, "ωB97M-V": {"core_hours": 41.43, "card_hours": 0.01}, "searches, and other runs": {"core_hours": 52.53, "card_hours": 0.07}}}